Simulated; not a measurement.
{"formula": "Zn4V2O9", "space_group": "P2_1", "property": "point defect", "of": {"defect": "Si on V's site", "site": ["V", "2a", 0.3598, 0.1894, 0.5202]}, "method": {"name": "r²SCAN supercell at one k-point, searched from several starting structures in PBEsol, relaxed in VASP, given its energies by single points in our DFT code, corrected for its size, and set against HSE06's band edges", "program": "VASP 6.6.1 for the supercells' structures, with our DFT code for their energies, our DFT code for the band edges and the permittivity, and pydefect 0.10.1 for the correction", "known_error": "Twenty-four acceptors' levels were 0.26 eV from measured ones on average, and mostly too deep; formation energies were 0.5 eV off for Schottky and Frenkel pairs, nearly all in halides, and a like calculation of neutral oxygen vacancies was 0.8 eV off. All those tests but the oxygen vacancies' had VASP's energies for the supercells, and not our DFT code's. The cells weren't relaxed again in our DFT code, which would usually change the energies only slightly."}, "notes": ["The remaining notes are on the crystal's structure and ground state.", "In our tests on thirteen oxides of pentavalent V, the gap in r²SCAN was from 13% narrower than the measured one to 30% wider, and more often wider."], "caution": "Some of these results are doubtful; see the notes after them.", "structure": {"cell": {"a": 9.668, "b": 8.135, "c": 10.326, "beta": 117.27}, "sites": [["Zn", "2a", 0.0635, 0, 0.2366], ["Zn", "2a", 0.0664, 0.3882, 0.2273], ["Zn", "2a", 0.1936, 0.7517, 0.0823], ["Zn", "2a", 0.2518, 0.0068, 0.7402], ["Zn", "2a", 0.2607, 0.3816, 0.7376], ["Zn", "2a", 0.285, 0.7031, 0.3885], ["Zn", "2a", 0.3976, 0.4536, 0.2069], ["Zn", "2a", 0.4403, 0.0301, 0.2824], ["V", "2a", 0.0425, 0.7037, 0.5565], ["V", "2a", 0.144, 0.1748, 0.0035], ["V", "2a", 0.3598, 0.1894, 0.5202], ["V", "2a", 0.4678, 0.6776, 0.9696], ["O", "2a", 0.0115, 0.1824, 0.0794], ["O", "2a", 0.0581, 0.878, 0.6616], ["O", "2a", 0.0796, 0.5307, 0.6683], ["O", "2a", 0.0716, 0.3144, 0.8707], ["O", "2a", 0.131, 0.1964, 0.6013], ["O", "2a", 0.1377, 0.9768, 0.9455], ["O", "2a", 0.1848, 0.718, 0.5096], ["O", "2a", 0.1863, 0.1892, 0.3658], ["O", "2a", 0.2214, 0.5411, 0.2342], ["O", "2a", 0.2591, 0.8911, 0.2555], ["O", "2a", 0.3205, 0.2277, 0.1486], ["O", "2a", 0.3456, 0.195, 0.8852], ["O", "2a", 0.3461, 0.6294, 0.0454], ["O", "2a", 0.3825, 0.3713, 0.6076], ["O", "2a", 0.3972, 0.0253, 0.6404], ["O", "2a", 0.4154, 0.8555, 0.878], ["O", "2a", 0.4482, 0.5263, 0.8454], ["O", "2a", 0.4987, 0.1765, 0.4597]], "relaxed_in": "r²SCAN", "starting_structure": "a measured one from the Crystallography Open Database"}, "values": {"host_band_gap_eV": 3.99, "stable_charges": [0, -1], "transition_levels": [{"charges": "0/-1", "above_valence_band_eV": 0.92, "below_conduction_band_eV": 3.08}], "formation_energy_with_fermi_level_at_valence_band_top_eV": {"+1": null, "0": 1.9, "-1": 2.81}, "formation_energy_with_fermi_level_in_mid_gap_eV": 0.82, "growth_for_these_energies": {"favours_the_defect": "most", "chemical_potentials_from_elements_at_0_K_eV": {"Si": -7.09, "V": -6.32}, "in_equilibrium_with": ["the phases into which the crystal would decompose, in its place", "O₂ gas at 1000 K and 1 bar", "solid Zn₂SiO₄ from the Materials Project"]}, "unpaired_electrons": {"0": 1, "-1": 0}}, "ground_state": {"method": "r²SCAN", "program": "our DFT code", "energy_above_hull_meV_per_atom": 8, "magnetic_order": "none"}, "notes_on_the_results": {"notes": ["Charges from +1 to −1 were calculated, in a supercell of 120 atoms whose images lie 10.4 Å apart. There, at one mean-value k-point, away from Γ, VASP relaxed nine defect structures with PBEsol, and then, with r²SCAN, the best at each charge that the defect held. A relaxation stops, often at its first step in the second functional, once it is predicted to gain under 4 meV more in the first or 8 meV in the second, and that gain is counted. One that runs out of steps may have up to 50 meV left. The size correction (after Kumagai and Oba) uses a static permittivity of 10.6 to 14.1 by axis. Of three sites it is on the one that is lowest at a charge of −1, by 0.11 and 0.40 eV in PBEsol. Its other charges were started only there, and on another site its levels may differ. Of the four sites that V has, only three were calculated.", "Aligned by the mean electrostatic potential, HSE06's valence-band top lies 0.80 eV below r²SCAN's, and its conduction-band bottom 0.51 eV above r²SCAN's, whose gap is 2.68 eV with the supercell's settings. Unless it is said below, a deep level stays put while those edges move, so its depth changes by that edge's shift.", "The formation energies and levels are from single points in our DFT code with r²SCAN, at the same k-point, on the structures that VASP relaxed: the perfect cell's and the defect's at charges of +1, 0 and −1, and also as the trapped hole distorts it. The elements' energies are our DFT code's too, as the chemical potentials are. The structures, the spins, the orbitals that decide which states count and the relaxation that follows a capture are VASP's. So are r²SCAN's own gap and band edges above.", "At a charge of −1, it has 4 O at 1.63 to 1.65 Å, where V had 4 O at 1.69 to 1.74 Å. At a charge of 0, with one unpaired electron and 35% of the atoms' spin on four O, it has 4 O at 1.64 Å, where V had 4 O at 1.69 to 1.74 Å.", "At a charge of +1 it or the atoms near it can rearrange, but the best such structure that was found didn't come out stable: it has 4 O at 1.58 to 1.69 Å, where V had 4 O at 1.69 to 1.74 Å, and lies 0.4 Å off the site.", "These energies put the crystal 8 meV per atom above its competing phases of other formulas, which is within the functional's error, so it is taken as level with them, which narrows the chemical potentials' range or fixes them.", "The following capture's numbers are only for information, and aren't settled, since its level may in truth be shallow. At a charge of 0 the defect can capture an electron from the conduction-band bottom, which frees 3.07 eV. The atoms then move, by 0.9 amu^½ Å in mass-weighted distance, and give 0.31 eV to phonons, so the emission peaks at 2.76 eV. Of that relaxation, 0.22 eV is the correction for the cell's size, mostly for the ions' polarisation beyond it. The motion and its forces are only those within the cell. By the forces that set off that motion, the phonons' mean energy is 70 meV, and so the Huang–Rhys factor is 4.5. That makes the band 0.35 eV wide at half its height in the cold, and 0.37 eV at 300 K. The two states' parabolas cross 6.1 eV up, which is the classical barrier to capture without light. Any error in HSE06's gap passes into these energies.", "O₂ is taken as no richer than at 1000 K and 1 bar, and all else is at 0 K. With the Fermi level less than 1.18 eV below the conduction-band bottom its energy is below zero, so it would form until it had pushed the Fermi level back.", "The depth of the level (0/−1) is nearly all the valence-band top's move to HSE06's and the size correction, so it may in truth be shallow. Only the nearest neighbours are listed, so longer bonds may be left out. In such a compound of V, HSE06's gap may be too wide as well as too narrow, and the levels' depths err with it. The edges' error also passes into the formation energies of charged states, and of those with a shallow or localised carrier.", "With two or more holes, this defect may have a lower structure than the search found, since two O atoms can then bond, and not every pair was tried. So the values that this is likeliest to change aren't given, and the others are for the structures that were found."]}, "run_times": {"this_property": ["Our DFT code, r²SCAN single point, 6 runs: from 45 s (60 atoms, 16 k-points) to 4.5 min (120 atoms, 1 k-point, spin-polarised) on 4 vCPUs (Intel Xeon), summing to 12 min.", "Our DFT code, HSE06 single point with band energies (60 atoms, 20 k-points, bands at 2 k-points): 34 min on 32 vCPUs (AMD EPYC).", "Our DFT code, r²SCAN single point with band energies, 2 runs (60 atoms, 30 k-points): 80 s (bands at 4 k-points) and 2.8 min (bands at 12 k-points) on 4 vCPUs.", "Our DFT code, r²SCAN DFPT Γ-point phonons, permittivity and Born charges with their ground state (60 atoms, 24 k-points, further k-points of its own for the field's response): 14 min on 16 vCPUs (AMD EPYC).", "pydefect, finite-size charge corrections, 20 runs: 2 to 4 s each on 4 vCPUs, summing to 58 s.", "Its runs, timed or not, include those on the perfect crystal, and any on an element, but not those behind its hull of competing phases."]}}